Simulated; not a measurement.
{"formula": "AgCd2InS4", "space_group": "I-42m", "property": "band gap's change with temperature", "method": {"name": "the non-adiabatic theory of Allen, Heine and Cardona, with r²SCAN's electrons and harmonic phonons from displaced atoms in a supercell, and a learned potential's thermal expansion", "program": "VASP 6.6.1, with our DFT code for the Born charges, the electronic permittivity and the expansion's effect on the gap; UPET 0.3.1 for the learned potentials; phonopy 4.13.0 to test the phonons; and our own scripts for the force constants, the longest polar waves, Fröhlich's estimate and the expansion", "known_error": "In our tests on tetrahedral group IV, III–V and II–VI semiconductors, 12 slopes near 300 K were typically 12% off measurement, mostly too gentle, and 15 zero-point shifts 40% off (most against the values in Miglio et al., arXiv:2011.12765), mostly too large in size, but other crystals may err far more: in LiH the method missed nearly all of the gap's measured fall from 0 to 300 K."}, "notes": ["Each shift, and each change of the cell, is from the static crystal, whose atoms are at rest. A band edge's shift is positive upward in energy. The edges' wave vectors are the ground state's, and a real or warm crystal may order its valleys otherwise. Excitons, spin–orbit coupling and the phonons' anharmonicity are left out.", "The thermal expansion is by the quasi-harmonic approximation to first order, in the learned potential PET-OMAD, on a structure that the potential relaxed and DFT didn't. Its strains are put on the cell that is given, and DFT gives their effect on the gap.", "Such potentials' expansions are typically 10 to 20% off measurement, and sometimes far more, and they often err on which axis expands more.", "The phonons were calculated in one supercell, of 64 atoms and with one wave vector for its electrons, and interpolated to a mesh of 16×16×16, with a correction for longer polar waves.", "The interpolation has the atoms' dipoles but not their quadrupoles, which overstates the piezoelectric coupling to sound, and can steepen the gap's fall by a few hundredths of a meV/K.", "The vibrations are calculated without rVV10, in the cell that was relaxed with it.", "The real gap of some compounds of Ag widens with warming. If this is such a crystal, even the slope's sign may be wrong. After our tests, and with our DFT code, this method gave PbTe +0.03 meV/K in all and −0.08 at a fixed lattice, against a measured +0.3 to +0.5 (quoted in arXiv:1809.02643).", "Fröhlich's binding, αħω, is what the field of the polar phonons alone would give a carrier at its band edge, and is only for comparison. Its mass is the square of the mean of √m over directions and over the edge's bands, a polar phonon's energy from the edge.", "The gap at 300 K is the ground state's gap plus the shift, so it has that gap's error.", "The remaining notes are on the crystal's structure and ground state.", "r²SCAN+rVV10 puts Cu's and Ag's filled d levels too high, so such a compound's gap is typically 0.6 to 1.1 eV too narrow, and can close."], "caution": "Some of these results are doubtful; see the notes after them.", "structure": {"cell": {"a": 5.864, "c": 11.463}, "sites": [["Ag", "2a", 0, 0, 0], ["Cd", "4d", 0, 0.5, 0.25], ["In", "2b", 0, 0, 0.5], ["S", "8i", 0.2444, 0.2444, 0.377]], "relaxed_in": "r²SCAN+rVV10", "starting_structure": "a calculated one from the Alexandria database"}, "values": {"slope_at_300_K_meV_per_K": -0.26, "zero_point_shift_meV": -83, "shift_at_300_K_meV": -126, "change_from_0_to_300_K_meV": -43, "band_gap_at_300_K_in_r²SCAN+rVV10_eV": 0.96, "by_vibrations_at_a_fixed_lattice": {"slope_at_300_K_meV_per_K": -0.23, "zero_point_shift_meV": -74, "shift_at_300_K_meV": -114}, "by_thermal_expansion": {"slope_at_300_K_meV_per_K": -0.03, "zero_point_shift_meV": -9, "shift_at_300_K_meV": -12}, "valence_edge_at_a_fixed_lattice": {"at": "Γ", "slope_at_300_K_meV_per_K": 0.08, "zero_point_shift_meV": 42, "shift_at_300_K_meV": 51}, "conduction_edge_at_a_fixed_lattice": {"at": "Γ", "slope_at_300_K_meV_per_K": -0.15, "zero_point_shift_meV": -32, "shift_at_300_K_meV": -63}, "frohlich_coupling": {"hole": 0.95, "electron": 0.44}, "frohlich_binding_meV": {"hole": 34, "electron": 16}, "frohlich_mass_m_e": {"hole": 0.68, "electron": 0.15}, "mean_electronic_permittivity": 6.0, "mean_static_permittivity": 9.2, "mean_polar_phonon_meV": 35, "mean_phonon_meV": 22, "rms_displacement_along_one_axis_pm": {"S": {"0 K": 5.4, "300 K": 12.4}, "Ag": {"0 K": 5.7, "300 K": 18.4}, "Cd": {"0 K": 4.8, "300 K": 13.9}, "In": {"0 K": 4.3, "300 K": 11.9}}, "volume_change_in_a_learned_potential_percent": {"0 K": 0.44, "300 K": 0.42}, "axes_change_at_300_K_in_a_learned_potential_percent": {"a": 0.28, "c": -0.15}}, "ground_state": {"method": "r²SCAN+rVV10", "program": "our DFT code", "energy_above_hull_meV_per_atom": 5, "band_gap_eV": 1.08, "magnetic_order": "none"}, "notes_on_the_results": {"notes": ["A second learned potential, PET-MAD, gives its own expansion, likewise of a structure that it relaxed, which moves the gap by −7 meV at 0 K and −10 meV at 300 K, with a slope of −0.024 meV/K.", "Halving that mesh moves the shifts at 0 and 300 K by 13 and 1 meV, and the slope by 0.05 meV/K.", "Ag moves so far that anharmonicity, which is left out, probably matters at 300 K.", "In VASP's runs for the vibrations, the gap between the wave vectors of the ground state's edges is 1.12 eV before any shift."]}, "run_times": {"this_property": ["Our DFT code, r²SCAN single point (8 atoms, 147 k-points): 11 s on 4 vCPUs (AMD EPYC).", "Our DFT code, r²SCAN DFPT permittivity and Born charges with their ground state (8 atoms, 147 k-points, 8×8×8 k-mesh for the density and further k-points of its own for the field's response): 34 s on 16 vCPUs (AMD EPYC).", "The learned potential PET-OMAD, relaxation, and quasi-harmonic phonons in supercells (8-atom unit cell): 2.1 min on 4 vCPUs (AMD EPYC).", "Our DFT code, r²SCAN+rVV10 single point, 7 runs (8 atoms, 200 k-points): 11 to 13 s each on 4 vCPUs (AMD EPYC), summing to 85 s.", "Our DFT code, r²SCAN+rVV10 single point with band energies, 7 runs (8 atoms, 75 k-points, bands at 37 k-points): 12 to 16 s each on 4 vCPUs (AMD EPYC), summing to 1.7 min.", "The learned potential PET-MAD, relaxation, and quasi-harmonic phonons in supercells (8-atom unit cell): 2.6 min on 4 vCPUs (AMD EPYC)."]}}